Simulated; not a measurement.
{"formula": "CsRb2CaCl5", "space_group": "Immm", "property": "spin–orbit splittings at the band edges", "method": {"name": "r²SCAN with spin–orbit coupling", "program": "dft", "known_error": "In our tests on 11 semiconductors with no atom heavier than tellurium, r²SCAN's split-off energies were typically 5% under the measured ones (in Carrier and Wei, arXiv:cond-mat/0403409), while its gaps are usually too narrow, and its spin splittings have had only one test against measurement (Sakano et al., arXiv:1205.3005)."}, "notes": ["The bands, and so the gap, were made self-consistent with spin–orbit coupling, with no atom moved.", "The crystal has an inversion, which with time reversal keeps every level twofold, so no band's spins are split.", "Coordinates of k are in the reciprocal axes of the conventional cell.", "The remaining notes are on the crystal's structure and ground state.", "The gap of a halide in r²SCAN+rVV10 is typically 25 to 35% too narrow, by our tests."], "structure": {"cell": {"a": 5.22, "b": 7.587, "c": 15.527}, "sites": [["Cs", "2a", 0, 0, 0], ["Rb", "4j", 0.5, 0, 0.2922], ["Ca", "2c", 0.5, 0.5, 0], ["Cl", "2d", 0.5, 0, 0.5], ["Cl", "8l", 0, 0.2464, 0.3728]], "relaxed_in": "r²SCAN+rVV10", "starting_structure": "a calculated one from the Alexandria database"}, "values": {"r²SCAN_gap_without_the_coupling_eV": 5.41, "r²SCAN_gap_with_the_coupling_eV": 5.41, "valence_top_at": "zone-boundary point k = (0, 0, 1)", "conduction_bottom_at": "Γ", "valence_spin_splitting_meV": 0, "valence_spin_splitting_coefficient_α_eV_Å": 0, "conduction_spin_splitting_meV": 0, "conduction_spin_splitting_coefficient_α_eV_Å": 0}, "ground_state": {"method": "r²SCAN+rVV10", "program": "dft", "energy_above_hull_meV_per_atom": 24, "magnetic_order": "none"}, "notes_on_the_results": {"notes": ["Without the coupling, neither edge is a threefold level that lies clear of the other bands, so no split-off energy is given."]}, "run_times": {"this_property": ["r²SCAN single point, 2 runs (9 atoms): 9 s (36 k-points) and 15 s (135 k-points) on 4 vCPUs (Intel Xeon).", "r²SCAN single point with band energies, 2 runs (9 atoms, 36 k-points): 10 s (bands at 8 k-points) and 16 s (bands at 48 k-points) on 4 vCPUs (Intel Xeon).", "r²SCAN+SOC single point with band energies (9 atoms, 36 k-points, with a search for the band edges over many further k-points): 18 s on 16 vCPUs (Intel Xeon).", "Together these used 8.1 vCPU-minutes."]}}